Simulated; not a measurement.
{"formula": "Rb2NaTl3Cl6", "space_group": "C2/m", "property": "orbital make-up of the electronic states", "method": {"name": "r²SCAN+rVV10, with Löwdin's projections of the states", "program": "our DFT code", "known_error": "In our tests on 61 crystals, our DFT code and VASP agreed within 0.05 eV on a centre and 1 point on a share nine times in ten, but another choice of orbitals often changes a share by 10 to 60% of itself, and typically moves a centre by 0.1 eV, or by 0.3 for an early metal's d and 0.7 for a metal's p."}, "notes": ["Our DFT code projects the states on free atoms' orbitals, made orthogonal by Löwdin's method, and our own script averages over energy, so counts and shares are approximate.", "A shell's centre is the mean energy of the middle 80% of its filled states, over all its element's atoms, and its marks are the means around their 10% and 90% points. Its count includes its share of the bonds, so a formally empty shell has one too.", "Energies are from the valence-band top, and states are counted down to −17 eV. A shell may have gaps between its marks, so its centre is a mean and needn't be a level. Weight in a distant band can pull a mark far out, and the centre too.", "The shares of the highest filled and the lowest empty state are means over any states that are degenerate with them. Those within 0.3 eV can differ, since a flatter band nearby can outweigh that state.", "The rest of the states lies in shells that aren't named, such as most elements' outer s, or in no orbital, as between the atoms. Most metals' empty p shells aren't projected on, so their neighbours' counts and shares take in part of that weight.", "These states are calculated without spin–orbit coupling, which would split Rb 4p and Tl 6p.", "The remaining notes are on the crystal's structure and ground state.", "Without spin–orbit coupling, the gap in r²SCAN+rVV10 of a halide of Tl or Pb is typically about 10% too narrow.", "With spin–orbit coupling a gap in r²SCAN+rVV10 is usually too narrow, so it needn't be nearer the real one than the gap without."], "structure": {"cell": {"a": 7.759, "b": 13.248, "c": 7.693, "beta": 109.15}, "sites": [["Rb", "4g", 0, 0.3361, 0], ["Na", "2a", 0, 0, 0], ["Tl", "2d", 0, 0.5, 0.5], ["Tl", "4h", 0, 0.1728, 0.5], ["Cl", "4i", 0.2196, 0, 0.7453], ["Cl", "8j", 0.2242, 0.1492, 0.2297]], "relaxed_in": "r²SCAN+rVV10", "starting_structure": "a calculated one from the Alexandria database"}, "values": {"filled_shells": {"Rb 4p": {"electrons_per_atom": 6.0, "centre_eV": -9.05, "lower_mark_eV": -9.1, "upper_mark_eV": -9.0}, "Tl 6s": {"electrons_per_atom": 1.9, "centre_eV": -2.98, "lower_mark_eV": -4.2, "upper_mark_eV": -0.1}, "Tl 6p": {"electrons_per_atom": 0.8, "centre_eV": null, "lower_mark_eV": null, "upper_mark_eV": -1.4}, "Cl 3p": {"electrons_per_atom": 5.6, "centre_eV": -1.46, "lower_mark_eV": -2.6, "upper_mark_eV": -0.5}}, "shares_within_0.3_eV_of_the_valence_band_top_percent": {"Cl 3p": 68, "Tl 6s": 29, "Tl 6p": 1, "the rest": 2}, "shares_within_0.3_eV_of_the_conduction_band_bottom_percent": {"Tl 6p": 68, "Cl 3p": 4, "the rest": 28}, "shares_of_the_highest_filled_state_percent": {"Cl 3p": 70, "Tl 6s": 28, "Tl 6p": 1, "the rest": 1}, "shares_of_the_lowest_empty_state_percent": {"Tl 6p": 65, "Cl 3p": 1, "the rest": 35}}, "ground_state": {"method": "r²SCAN+rVV10", "program": "our DFT code", "energy_above_hull_meV_per_atom": 37, "magnetic_order": "none"}, "notes_on_the_results": {"notes": ["Part of Tl 6p lies far down, among the s bands, which pull its lower mark down to −13.7 eV, and can pull its centre too, which comes out at −3.98 eV, so neither is given as a value.", "The highest energy at which Rb 4p holds most of the states is −8.94 eV, and the next band begins 4.65 eV above that."]}, "run_times": {"this_property": ["Our DFT code, r²SCAN+rVV10 single point with density of states (12 atoms, 4×4×4 k-mesh, 648-point k-mesh for the density of states): 50 s on 16 vCPUs (Intel Xeon)."]}}